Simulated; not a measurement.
{"material": "BaZr₀.₅Ti₀.₅O₃/K₀.₅Na₀.₅Ta₀.₇₅Nb₀.₂₅O₃ on La₀.₅Y₀.₅ScO₃(001)", "family": "junctions of perovskite oxides", "design": {"substrate": "La0.5Y0.5ScO3", "face": "001", "first": "BaZr0.5Ti0.5O3", "second": "K0.5Na0.5Ta0.75Nb0.25O3"}, "junction": "BaZr₀.₅Ti₀.₅O₃/K₀.₅Na₀.₅Ta₀.₇₅Nb₀.₂₅O₃ on La₀.₅Y₀.₅ScO₃(001)", "structure": "perovskite", "substrate": "La₀.₅Y₀.₅ScO₃", "face": "(001)", "method": {"program": "dft", "version": "0.2.0 for most permittivities and relaxations of superlattices", "settings": "PAW at 520 eV. Each layer is relaxed in r²SCAN as a strained bulk crystal. Its band edges are those of a dielectric-dependent hybrid, which is PBE0 with its share of exact exchange set once to the inverse of the layer's electronic permittivity in r²SCAN. r²SCAN adds the shifts from a finer k-mesh and from spin–orbit coupling. The potentials at the atoms of an r²SCAN superlattice line up the two layers, whose middles are held while the interfaces relax, and the barriers are the mean of its two interfaces'."}, "check_against_measurements": {"summary": "The barrier for holes was compared with five measured junctions (Schafranek et al., 2011; Treske et al., 2015; Baniecki et al., 2017; Kim et al., 2019; Hoffmann et al., 2026), which are too few for a verdict. Two of the five are photoemission values that their authors think 0.3 and 0.4 eV too small, and two more junctions were left out since laboratories disagree. Its mean error was 0.58 eV in a value, more than the measured values' mean size of 0.34 eV, and 0.43 eV in a change between two junctions, which beats predicting no change (0.73 eV) only through one of the five. Two barriers calculated as 1.1 eV were measured as 0.16 and 0.30 eV, and one calculated as −0.54 eV as 0.15 eV. HSE06, which hadn't been chosen beforehand, did better on the same five, with 0.37 eV in a value and 0.16 eV in a change. The barrier for electrons did worse than predicting no change, with a mean error of 1.2 eV on six junctions, whose values were derived from valence offsets and gaps, or from tunnelling fits that their authors call underestimates (Kim et al., 2017 and 2019; Cho et al., 2021). Alloys and the gaps are unchecked.", "properties": {"barrier for holes": {"bar": "missed, with too few cases, an error in a change of 0.43 eV, against a bar of 0.35 and 0.73 for predicting no change, and an error in a value of 0.58 eV, against a bar of 0.17", "least_change_taken_as_resolved": "0.75 eV"}}, "failed": {"barrier for electrons": "an error in a change of 0.83 eV, against a bar of 0.13 and 0.27 for predicting no change"}}, "warnings": "An alloy is one small ordered cell, the interfaces are undoped, and the atoms don't vibrate. Whether a layer could be grown, or would relax its strain, separate or take another structure, is untested. Each bulk layer keeps a centre of inversion, so a ferroelectric is calculated unpolarised. The superlattice's free planes can polarise. In five junctions with a titanate, barring their moves in the plane changed the r²SCAN line-up by up to 0.05 eV. Relaxed in the DFT code's r²SCAN, eleven alloys' lattice constants lay from 0.1% below to 0.8% above the interpolated ones, so an alloy's strains can be out by that much. Two B cations in equal amounts are in rock-salt order, whose gap may be far from a random alloy's. The layers share an AO plane at one interface and a BO₂ plane at the other, and the barriers are the mean of the two. Those planes leave no charge even where the cations' valences differ, so any electron gas is left out.", "definitions": "The barrier for electrons is the second layer's conduction edge less the first's, and that for holes is the first's valence edge less the second's. Of the four methods, the last is the result, and the only one that the check against measurements speaks of. The substrate only sets the lattice in the plane. Strain is positive under tension, against a lattice that in an alloy is interpolated linearly between calculated ones.", "barriers_from_the_first_layer_into_the_second_eV": {"r²SCAN": {"electrons": -0.578, "holes": 0.08}, "HSE06": {"electrons": -0.682, "holes": 0.037}, "dielectric-dependent hybrid": {"electrons": -0.637, "holes": 0.06}, "that hybrid with spin–orbit coupling": {"electrons": -0.67, "holes": 0.062}}, "calculated_alignment": "between straddling and staggered, as one barrier is under 0.1 eV", "layers": [{"material": "BaZr₀.₅Ti₀.₅O₃", "is_an_ordered_model_of_an_alloy": true, "strains_along_the_cell_vectors_in_the_plane_percent": [-2.5, -2.5], "principal_strains_in_the_plane_percent": [-2.5, -2.5], "strain_along_the_growth_percent": 1.54, "mean_bonds_A": {"Zr–O": 2.086, "Ti–O": 1.967}, "mean_B_O_B_angles_degrees": {"in the plane": 180.0, "across the plane": 180.0}, "electronic_permittivity_r2scan": 5.11, "share_of_exact_exchange": 0.196, "orbitals_of_the_edges_r2scan": {"valence": {"O 2p": 1.0}, "conduction": {"O 2p": 0.011, "Zr 4d": 0.327, "Ti 3d": 0.66}}, "gap_eV": {"r²SCAN": 2.814, "HSE06": 3.884, "dielectric-dependent hybrid": 4.13, "that hybrid with spin–orbit coupling": 4.117}, "structure_before_relaxing_A": {"symbols": ["O", "O", "O", "O", "O", "O", "O", "O", "O", "O", "O", "O", "Zr", "Ti", "Ti", "Zr", "Ba", "Ba", "Ba", "Ba"], "cell": [[5.653, 0.0, 0.0], [0.0, 5.653, 0.0], [0.0, 0.0, 8.324543]], "positions": [[1.271925, 1.554575, -0.208129], [4.098425, 1.271925, 0.208129], [1.554575, 4.381075, -0.208129], [4.381075, 4.098425, 0.208129], [0.282629, 0.0, 2.081136], [2.543871, 2.8265, 2.081136], [1.271925, 1.554575, 4.370401], [4.098425, 1.271925, 3.954143], [1.554575, 4.381075, 4.370401], [4.381075, 4.098425, 3.954143], [-0.282629, 0.0, 6.243408], [3.109129, 2.8265, 6.243408], [0.0, 0.0, 0.0], [2.8265, 2.8265, 0.0], [0.0, 0.0, 4.162272], [2.8265, 2.8265, 4.162272], [2.8265, 0.0, 2.081136], [0.0, 2.8265, 2.081136], [2.8265, 0.0, 6.243408], [0.0, 2.8265, 6.243408]]}, "structure_after_relaxing_A": {"symbols": ["O", "O", "O", "O", "O", "O", "O", "O", "O", "O", "O", "O", "Zr", "Ti", "Ti", "Zr", "Ba", "Ba", "Ba", "Ba"], "cell": [[5.653, 0.0, 0.0], [0.0, 5.653, 0.0], [2.1e-05, 0.0, 8.325124]], "positions": [[1.458111, 1.458355, 8.325135], [4.194649, 1.458095, -1.4e-05], [1.458372, 4.194905, 8.325137], [4.19491, 4.194645, -1.2e-05], [-1.5e-05, -8e-06, 2.132446], [2.826525, 2.826492, 2.030116], [1.368159, 1.368405, 4.162548], [4.284601, 1.368145, 4.162574], [1.36842, 4.284855, 4.16255], [4.284862, 4.284595, 4.162575], [5.653036, 8e-06, 6.192678], [2.826496, 2.826508, 6.295008], [-0.0, -0.0, 0.0], [2.8265, 2.8265, 0.0], [1.1e-05, -0.0, 4.162562], [2.826511, 2.8265, 4.162562], [2.826501, 5e-06, 2.081277], [1e-05, 2.826505, 2.081285], [2.82652, -5e-06, 6.243847], [1.1e-05, 2.826495, 6.243838]]}}, {"material": "K₀.₅Na₀.₅Ta₀.₇₅Nb₀.₂₅O₃", "is_an_ordered_model_of_an_alloy": true, "strains_along_the_cell_vectors_in_the_plane_percent": [1.53, 1.53], "principal_strains_in_the_plane_percent": [1.53, 1.53], "strain_along_the_growth_percent": 0.54, "mean_bonds_A": {"Ta–O": 1.992, "Nb–O": 1.994}, "mean_B_O_B_angles_degrees": {"in the plane": 179.0, "across the plane": 179.9}, "electronic_permittivity_r2scan": 5.0, "share_of_exact_exchange": 0.2, "orbitals_of_the_edges_r2scan": {"valence": {"O 2p": 1.0}, "conduction": {"Ta 5d": 0.432, "Nb 4d": 0.562}}, "gap_eV": {"r²SCAN": 2.316, "HSE06": 3.238, "dielectric-dependent hybrid": 3.553, "that hybrid with spin–orbit coupling": 3.509}, "structure_before_relaxing_A": {"symbols": ["O", "O", "O", "O", "O", "O", "O", "O", "O", "O", "O", "O", "Ta", "Ta", "Ta", "Nb", "K", "Na", "K", "Na"], "cell": [[5.653, 0.0, 0.0], [0.0, 5.653, 0.0], [0.0, 0.0, 7.802748]], "positions": [[1.271925, 1.554575, -0.195077], [4.098425, 1.271925, 0.195077], [1.554575, 4.381075, -0.195077], [4.381075, 4.098425, 0.195077], [0.282638, 0.0, 1.950687], [2.543862, 2.8265, 1.950687], [1.271925, 1.554575, 4.096451], [4.098425, 1.271925, 3.706297], [1.554575, 4.381075, 4.096451], [4.381075, 4.098425, 3.706297], [-0.282638, 0.0, 5.852061], [3.109138, 2.8265, 5.852061], [0.0, 0.0, 0.0], [2.8265, 2.8265, 0.0], [0.0, 0.0, 3.901374], [2.8265, 2.8265, 3.901374], [2.8265, 0.0, 1.950687], [0.0, 2.8265, 1.950687], [2.8265, 0.0, 5.852061], [0.0, 2.8265, 5.852061]]}, "structure_after_relaxing_A": {"symbols": ["O", "O", "O", "O", "O", "O", "O", "O", "O", "O", "O", "O", "Ta", "Ta", "Ta", "Nb", "K", "Na", "K", "Na"], "cell": [[5.653, 0.0, 0.0], [0.0, 5.653, 0.0], [-0.000148, -0.000181, 7.916225]], "positions": [[1.401506, 1.424897, 7.914567], [4.251675, 1.425379, -0.001536], [1.401177, 4.22744, 7.917761], [4.251346, 4.227922, 0.001658], [-8e-06, 0.002828, 1.978765], [2.826455, 2.824386, 1.978914], [1.399644, 1.423896, 3.959765], [4.253576, 1.424319, 3.959687], [1.399276, 4.2285, 3.956538], [4.253208, 4.228923, 3.95646], [5.65286, -0.003009, 5.93746], [2.826398, 2.828433, 5.937311], [0.0, -0.0, -0.0], [2.8265, 2.8265, -0.0], [-7.4e-05, -9.1e-05, 3.958113], [2.826426, 2.826409, 3.958113], [2.826407, -0.00018, 1.982556], [-0.000151, 2.825695, 1.98569], [2.826445, -1e-06, 5.933669], [3e-06, 2.827124, 5.930535]]}}], "superlattice": {"thicknesses_A": {"BaZr₀.₅Ti₀.₅O₃": 22.9, "K₀.₅Na₀.₅Ta₀.₇₅Nb₀.₂₅O₃": 25.7}, "atoms_held": [1, 3, 6, 8, 11, 14, 17, 20, 23, 26, 29, 31, 34, 36, 39, 42, 45, 48, 51, 53, 56, 59, 63, 66, 70, 73, 76, 79, 82, 85, 89, 92, 95, 98, 102, 105, 108, 111, 115, 118], "structure_before_relaxing_A": {"symbols": ["O", "O", "O", "O", "O", "O", "O", "O", "O", "O", "O", "O", "O", "O", "O", "O", "O", "O", "O", "O", "O", "O", "O", "O", "O", "O", "O", "O", "O", "O", "O", "O", "O", "Zr", "Zr", "Zr", "Ti", "Ti", "Ti", "Ti", "Ti", "Zr", "Zr", "Zr", "Ba", "Ba", "Ba", "Ba", "Ba", "Ba", "Ba", "Ba", "Ba", "Ba", "Ba", "O", "O", "O", "O", "O", "O", "O", "O", "O", "O", "O", "O", "O", "O", "O", "O", "O", "O", "O", "O", "O", "O", "O", "O", "O", "O", "O", "O", "O", "O", "O", "O", "O", "O", "O", "O", "O", "O", "O", "Ta", "Ta", "Ta", "Ta", "Ta", "Ta", "Ta", "Ta", "Ta", "Ta", "Nb", "Nb", "Nb", "K", "K", "K", "Na", "Na", "Na", "K", "K", "K", "K", "Na", "Na", "Na"], "cell": [[5.653, 0.0, 0.0], [0.0, 5.653, 0.0], [-0.000423, -0.000588, 48.621822]], "positions": [[1.45809, 1.458355, 1.1e-05], [1.458111, 1.458355, 8.325135], [1.458132, 1.458355, 16.650259], [4.19467, 1.458095, 8.32511], [4.194691, 1.458095, 16.650234], [1.458351, 4.194905, 1.3e-05], [1.458372, 4.194905, 8.325137], [1.458393, 4.194905, 16.650261], [4.194931, 4.194645, 8.325112], [4.194952, 4.194645, 16.650236], [-1.5e-05, -8e-06, 2.132446], [6e-06, -8e-06, 10.45757], [2.7e-05, -8e-06, 18.782694], [2.826525, 2.826492, 2.030116], [2.826546, 2.826492, 10.35524], [2.826567, 2.826492, 18.680364], [1.368159, 1.368405, 4.162548], [1.36818, 1.368405, 12.487672], [1.368201, 1.368405, 20.812796], [4.284601, 1.368145, 4.162574], [4.284622, 1.368145, 12.487698], [4.284643, 1.368145, 20.812822], [1.36842, 4.284855, 4.16255], [1.368441, 4.284855, 12.487674], [1.368462, 4.284855, 20.812798], [4.284862, 4.284595, 4.162575], [4.284883, 4.284595, 12.487699], [4.284904, 4.284595, 20.812823], [3.6e-05, 8e-06, 6.192678], [5.7e-05, 8e-06, 14.517802], [2.826496, 2.826508, 6.295008], [2.826517, 2.826508, 14.620132], [2.826538, 2.826508, 22.945256], [-0.0, -0.0, 0.0], [2.1e-05, -0.0, 8.325124], [4.2e-05, -0.0, 16.650248], [2.826521, 2.8265, 8.325124], [2.826542, 2.8265, 16.650248], [1.1e-05, -0.0, 4.162562], [3.2e-05, -0.0, 12.487686], [5.3e-05, -0.0, 20.81281], [2.826511, 2.8265, 4.162562], [2.826532, 2.8265, 12.487686], [2.826553, 2.8265, 20.81281], [2.826501, 5e-06, 2.081277], [2.826522, 5e-06, 10.406401], [2.826543, 5e-06, 18.731525], [1e-05, 2.826505, 2.081285], [3.1e-05, 2.826505, 10.406409], [5.2e-05, 2.826505, 18.731533], [2.82652, -5e-06, 6.243847], [2.826541, -5e-06, 14.568971], [1.1e-05, 2.826495, 6.243838], [3.2e-05, 2.826495, 14.568962], [5.3e-05, 2.826495, 22.894086], [1.401675, 1.425033, 24.871489], [1.401527, 1.424852, 32.787714], [1.401379, 1.424671, 40.703939], [4.251696, 1.425334, 24.871611], [4.251548, 1.425153, 32.787836], [4.2514, 1.424972, 40.704061], [4.251252, 1.424791, 48.620286], [1.401346, 4.227576, 24.874683], [1.401198, 4.227395, 32.790908], [1.40105, 4.227214, 40.707133], [4.251367, 4.227877, 24.874805], [4.251219, 4.227696, 32.79103], [4.251071, 4.227515, 40.707255], [4.251346, 4.227922, 0.001658], [1.3e-05, 0.002783, 26.851912], [-0.000135, 0.002602, 34.768137], [-0.000283, 0.002421, 42.684362], [2.826476, 2.824341, 26.852061], [2.826328, 2.82416, 34.768286], [2.82618, 2.823979, 42.684511], [1.399665, 1.423851, 28.832912], [1.399517, 1.42367, 36.749137], [1.399369, 1.423489, 44.665362], [4.253597, 1.424274, 28.832834], [4.253449, 1.424093, 36.749059], [4.253301, 1.423912, 44.665284], [1.399297, 4.228455, 28.829685], [1.399149, 4.228274, 36.74591], [1.399001, 4.228093, 44.662135], [4.253229, 4.228878, 28.829607], [4.253081, 4.228697, 36.745832], [4.252933, 4.228516, 44.662057], [2.9e-05, 5.650127, 22.894382], [-0.000119, 5.649946, 30.810607], [-0.000267, 5.649765, 38.726832], [5.652585, 5.649584, 46.643057], [2.826419, 2.828388, 30.810458], [2.826271, 2.828207, 38.726683], [2.826123, 2.828026, 46.642908], [2.1e-05, -4.5e-05, 24.873147], [-0.000127, -0.000226, 32.789372], [-0.000275, -0.000407, 40.705597], [2.826521, 2.826455, 24.873147], [2.826373, 2.826274, 32.789372], [2.826225, 2.826093, 40.705597], [2.8265, 2.8265, -0.0], [-5.3e-05, -0.000136, 28.83126], [-0.000201, -0.000317, 36.747485], [-0.000349, -0.000498, 44.66371], [2.826447, 2.826364, 28.83126], [2.826299, 2.826183, 36.747485], [2.826151, 2.826002, 44.66371], [2.826428, -0.000225, 26.855703], [2.82628, -0.000406, 34.771928], [2.826132, 5.652413, 42.688153], [-0.00013, 2.82565, 26.858837], [-0.000278, 2.825469, 34.775062], [5.652574, 2.825288, 42.691287], [2.826614, 0.000135, 22.890591], [2.826466, -4.6e-05, 30.806816], [2.826318, -0.000227, 38.723041], [2.82617, -0.000408, 46.639266], [2.4e-05, 2.827079, 30.803682], [-0.000124, 2.826898, 38.719907], [-0.000272, 2.826717, 46.636132]]}, "structure_after_relaxing_A": {"symbols": ["O", "O", "O", "O", "O", "O", "O", "O", "O", "O", "O", "O", "O", "O", "O", "O", "O", "O", "O", "O", "O", "O", "O", "O", "O", "O", "O", "O", "O", "O", "O", "O", "O", "Zr", "Zr", "Zr", "Ti", "Ti", "Ti", "Ti", "Ti", "Zr", "Zr", "Zr", "Ba", "Ba", "Ba", "Ba", "Ba", "Ba", "Ba", "Ba", "Ba", "Ba", "Ba", "O", "O", "O", "O", "O", "O", "O", "O", "O", "O", "O", "O", "O", "O", "O", "O", "O", "O", "O", "O", "O", "O", "O", "O", "O", "O", "O", "O", "O", "O", "O", "O", "O", "O", "O", "O", "O", "O", "O", "Ta", "Ta", "Ta", "Ta", "Ta", "Ta", "Ta", "Ta", "Ta", "Ta", "Nb", "Nb", "Nb", "K", "K", "K", "Na", "Na", "Na", "K", "K", "K", "K", "Na", "Na", "Na"], "cell": [[5.653, 0.0, 0.0], [0.0, 5.653, 0.0], [-0.000423, -0.000588, 48.621822]], "positions": [[1.446031, 1.453707, 0.084777], [1.458111, 1.458355, 8.325135], [1.457343, 1.456153, 16.644881], [4.19467, 1.458095, 8.32511], [4.195784, 1.456282, 16.644862], [1.45196, 4.206506, 0.113704], [1.458372, 4.194905, 8.325137], [1.457156, 4.19616, 16.644785], [4.194931, 4.194645, 8.325112], [4.195722, 4.196282, 16.644767], [0.000327, 0.00612, 2.176421], [6e-06, -8e-06, 10.45757], [-7.5e-05, -0.000548, 18.778602], [2.82696, 2.816831, 2.064652], [2.826546, 2.826492, 10.35524], [2.826485, 2.826428, 18.665713], [1.37112, 1.369144, 4.19365], [1.36818, 1.368405, 12.487672], [1.354024, 1.376056, 20.780823], [4.283773, 1.370458, 4.193848], [4.284622, 1.368145, 12.487698], [4.298831, 1.376027, 20.780814], [1.369833, 4.282442, 4.188126], [1.368441, 4.284855, 12.487674], [1.352648, 4.273892, 20.780247], [4.282409, 4.283758, 4.187921], [4.284883, 4.284595, 12.487699], [4.300264, 4.273852, 20.780277], [0.000174, -0.001594, 6.210992], [5.7e-05, 8e-06, 14.517802], [2.826622, 2.827493, 6.312458], [2.826517, 2.826508, 14.620132], [2.826262, 2.834769, 22.93051], [0.000205, 0.008883, -0.00369], [2.1e-05, 0.0, 8.325124], [1.2e-05, -0.000227, 16.627791], [2.826521, 2.8265, 8.325124], [2.826507, 2.826332, 16.648183], [0.000193, 0.001496, 4.165531], [3.2e-05, 0.0, 12.487686], [-3.2e-05, -0.002613, 20.737388], [2.826677, 2.826668, 4.199687], [2.826532, 2.8265, 12.487686], [2.826484, 2.825408, 20.792992], [2.826837, 0.001725, 2.138782], [2.826522, 5e-06, 10.406401], [2.826457, -0.00044, 18.740761], [0.000357, 2.829307, 2.131276], [3.1e-05, 2.826505, 10.406409], [-2e-05, 2.825781, 18.717283], [2.826632, 6.9e-05, 6.260122], [2.826541, -5e-06, 14.568971], [0.000129, 2.826736, 6.259455], [3.2e-05, 2.826495, 14.568962], [0.000113, 2.812476, 22.789692], [1.395869, 1.443327, 24.894647], [1.401527, 1.424852, 32.787714], [1.404234, 1.415276, 40.694632], [4.256516, 1.443259, 24.894768], [4.251548, 1.425153, 32.787836], [4.249367, 1.415599, 40.694302], [4.198987, 1.444645, 48.708138], [1.400378, 4.233033, 24.898426], [1.401198, 4.227395, 32.790908], [1.400105, 4.214359, 40.698562], [4.251915, 4.233146, 24.898445], [4.251219, 4.227696, 32.79103], [4.252882, 4.214741, 40.698402], [4.210864, 4.19768, 0.111807], [-2.4e-05, 0.059512, 26.873322], [-0.000135, 0.002602, 34.768137], [-0.00028, -0.054579, 42.662929], [2.825537, 2.83295, 26.873905], [2.826328, 2.82416, 34.768286], [2.827909, 2.804866, 42.666946], [1.399059, 1.44501, 28.848661], [1.399517, 1.42367, 36.749137], [1.405473, 1.415942, 44.653984], [4.254133, 1.445665, 28.848452], [4.253449, 1.424093, 36.749059], [4.250557, 1.419011, 44.654766], [1.402601, 4.243207, 28.842306], [1.399149, 4.228274, 36.74591], [1.402399, 4.207376, 44.615955], [4.249206, 4.244097, 28.842221], [4.253081, 4.228697, 36.745832], [4.248809, 4.210045, 44.616213], [-0.000194, 5.656574, 22.922592], [-0.000151, 5.692073, 30.816471], [-0.000267, 5.649765, 38.726832], [5.653147, 5.542556, 46.56503], [2.826132, 2.834382, 30.821598], [2.826271, 2.828207, 38.726683], [2.827049, 2.847408, 46.634168], [0.000401, -0.042634, 24.854221], [-0.000127, -0.000226, 32.789372], [-0.000467, 0.083148, 40.699095], [2.826955, 2.787401, 24.906628], [2.826373, 2.826274, 32.789372], [2.825988, 2.901239, 40.690011], [2.826779, 2.835447, -0.035391], [0.000168, -0.120957, 28.828411], [-0.000201, -0.000317, 36.747485], [-0.000394, 0.133422, 44.645733], [2.826781, 2.712255, 28.850813], [2.826299, 2.826183, 36.747485], [2.826009, 2.94982, 44.620871], [2.826653, -0.044981, 26.870219], [2.82628, -0.000406, 34.771928], [2.826274, 5.711097, 42.665167], [0.002212, 2.648863, 26.936695], [-0.000278, 2.825469, 34.775062], [5.650067, 3.033836, 42.635703], [2.826612, -0.009286, 22.792546], [2.826428, -0.034249, 30.817616], [2.826318, -0.000227, 38.723041], [2.826254, 0.042145, 46.625866], [0.000981, 2.700749, 30.829458], [-0.000124, 2.826898, 38.719907], [-0.001866, 3.012753, 46.464464]]}}, "run_times": ["r²SCAN relaxation of a strained layer in the DFT code, 4 runs (20 atoms): 43 to 81 s each on 16 vCPUs (AMD EPYC).", "r²SCAN bands and permittivity of a strained layer in the DFT code, 2 runs (20 atoms): 40 to 144 s each on 16 vCPUs (AMD EPYC, Intel Xeon).", "r²SCAN, HSE06, dielectric-dependent hybrid and spin–orbit levels of a strained layer in the DFT code, 2 runs (20 atoms): 101 to 114 s each on 16 vCPUs (AMD EPYC).", "r²SCAN relaxation of the superlattice (120 atoms): 432 s on 16 vCPUs (AMD EPYC)."]}